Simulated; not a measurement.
{"formula": "In2CrTiF8", "space_group": "P-1", "property": "electric field gradients and quadrupole couplings", "method": {"name": "r²SCAN+U+rVV10 (U = 1 eV on Cr and 1.4 eV on Ti)", "program": "dft", "known_error": "In our tests on 74 crystals, none a known magnet or with a U, 83 quadrupole couplings lay typically 10% from the measured ones, but small ones can be far off, and in four salts with nearly degenerate d orbitals Fe's Mössbauer splittings were mostly 1.6 to 3 times too large."}, "notes": ["The gradients are for atoms at rest. Vzz is the tensor's principal value of largest size. A coupling is the size of eQVzz/h, for the isotope's tabulated quadrupole moment Q (Stone, IAEA, INDC(NDS)-0833, 2021). A site's number counts its element's sites in the structure's order.", "Spin–orbit coupling is left out, which can move the gradients at and beside In. In our tests it moved some heavy elements' by next to nothing, and Bi's in Bi₂Se₃ by over half.", "The gradients are those of the magnetic state, whose order, uneven filling of the orbitals or slight distortion can give a site a gradient or an asymmetry that the structure's symmetry forbids. Where it makes a site's atoms differ, the largest is given. An NQR line leaves out the hyperfine field of that order, which would split it.", "The remaining notes are on the crystal's structure and ground state.", "In our tests on five chlorides and bromides, the gap in r²SCAN with a U was up to 1.5 eV too narrow. We have tested no fluoride, whose gap may be several eV too narrow.", "r²SCAN+U+rVV10 can choose the wrong magnetic order, or give one to a crystal that really has none."], "caution": "The crystal's structure or ground state is in some doubt; see the notes after the results.", "structure": {"cell": {"a": 5.033, "b": 7.09, "c": 5.421, "alpha": 106.63, "beta": 89.7, "gamma": 111.28}, "sites": [["In", "2i", 0.2744, 0.4983, 0.2421], ["Cr", "1d", 0.5, 0, 0], ["Ti", "1b", 0, 0, 0.5], ["F", "2i", 0.2162, 0.7213, 0.9373], ["F", "2i", -0.0047, 0.7203, 0.4334], ["F", "2i", 0.3666, 0.0867, 0.3315], ["F", "2i", 0.2366, 0.0831, 0.8422]], "relaxed_in": "r²SCAN+U+rVV10 (U = 1 eV on Cr and 1.4 eV on Ti)", "starting_structure": "a calculated one from the Alexandria database"}, "values": {"sites": {"In": {"Vzz_1e21_V_per_m2": -5.5, "asymmetry": 0.31, "Vzz_axis": "at 31° to its shortest bond (to F)", "isotope": "115In", "quadrupole_coupling_size_MHz": 103, "highest_NQR_line_MHz": 17.0}, "Cr": {"Vzz_1e21_V_per_m2": -2.33, "asymmetry": 0.21, "isotope": "53Cr", "quadrupole_coupling_size_MHz": 8.47, "highest_NQR_line_MHz": 4.26}, "Ti": {"Vzz_1e21_V_per_m2": 3.69, "asymmetry": 0.04, "isotope": "49Ti", "quadrupole_coupling_size_MHz": 22.0, "highest_NQR_line_MHz": 4.72}, "F1": {"Vzz_1e21_V_per_m2": 9.33, "asymmetry": 0.33}, "F2": {"Vzz_1e21_V_per_m2": 4.5, "asymmetry": 0.49}, "F3": {"Vzz_1e21_V_per_m2": 9.3, "asymmetry": 0.22}, "F4": {"Vzz_1e21_V_per_m2": 9.57, "asymmetry": 0.39}}}, "ground_state": {"method": "r²SCAN+U+rVV10", "program": "dft", "energy_above_hull_meV_per_atom": 0, "magnetic_order": "antiferromagnetic"}, "notes_on_the_results": {"notes": ["By Löwdin's projections, In's p orbital along the axis of Vzz holds 0.29 electrons, and the two across it 0.23 each on average. These counts move charge from anions to cations, so they compare only between sites with like neighbours, and to about 0.03 electron. In our tests an imbalance of under 0.2 electron followed the gradient poorly.", "The remaining notes are on the crystal's structure and ground state.", "The crystal's strongest bonds, judged by their lengths, formed layers before its relaxation, and now form a three-dimensional network.", "The electrons with a U may settle in several states, and this is the lowest that a search found in this cell."]}, "run_times": {"this_property": ["r²SCAN+U+rVV10 single point with electric field gradients (24 atoms, 120 k-points, spin-polarised): 43 s on 16 vCPUs (AMD EPYC).", "r²SCAN+U+rVV10 single point (24 atoms, 120 k-points, spin-polarised): 43 s on 16 vCPUs (AMD EPYC).", "Together these used 23 vCPU-minutes."]}}